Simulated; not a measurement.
{"formula": "GeIrO4", "space_group": "Cmmm", "property": "magnetic ground state among collinear orders", "method": {"name": "r²SCAN", "program": "The DFT code, and the DFT code for spin–orbit coupling, in r²SCAN's locally collinear form", "known_error": "On oxides and halides that come out as metals without a U in our tests, it told rightly whether a magnet has a net moment or is an antiferromagnet in 25 of 44, and gave moments to 32 of 38 that have no magnetic order. Its competing phases and elements may have used one too. Put on one zero, their energies agreed within 0.13 meV per atom in nine of ten, but about one magnetic run in fifty ended in another state."}, "notes": ["The moments are spins alone, and a site's is that within a sphere whose radius is about 0.4 of its atom's shortest bond. That holds only a third to three quarters of a 4d or 5d ion's spin.", "A label such as O1 counts that element's sites, in the structure's order.", "The values with spin–orbit coupling rest on a further run, with no atom moved and the spins started along c. All the others leave it out.", "Without a U, r²SCAN can turn an insulating oxide or halide with moments into a metal.", "The magnetic orders were compared without spin–orbit coupling, which is strong on Ir, and can change which is lowest.", "r²SCAN can give a metal moments that are too large, or that the real one lacks, and can choose the wrong order."], "caution": "Some of these results are doubtful; see the notes after them.", "values": {"magnetic_order": "antiferromagnetic", "kind_of_order_is_decided_in_this_method": false, "net_moment_μB_per_formula_unit": 0.0, "site_moments_μB": {"Ir": [0.36, -0.36], "O1": [0.1, -0.1], "O2": [0.04, -0.04]}, "with_spin_orbit": {"sizes_of_spin_moments_μB": {"Ir": 0.29}}, "without_it_on_the_same_k_points": {"sizes_of_spin_moments_μB": {"Ir": 0.36}}, "list_of_orders": [{"order": "the ground state's order (spins opposed in none of the Ir–Ir pairs at 3.03 Å and half at 4.47 Å)", "energy_meV_per_magnetic_atom": -3.3}, {"order": "parallel spins", "energy_meV_per_magnetic_atom": 0}, {"order": "spins opposed in half of the Ir–Ir pairs at 3.03 Å and all at 4.47 Å", "energy_meV_per_magnetic_atom": 2.6}, {"order": "spins opposed in none of the Ir–Ir pairs at 3.03 Å and all at 4.47 Å", "energy_meV_per_magnetic_atom": 5.3}, {"order": "spins opposed in all of the Ir–Ir pairs at 3.03 Å and none at 4.47 Å (0.2 μB on Ir)", "energy_meV_per_magnetic_atom": 11.6}]}, "structure": {"cell": {"a": 6.296, "b": 6.34, "c": 3.033}, "sites": [["Ge", "2a", 0, 0, 0], ["Ir", "2c", 0.5, 0, 0.5], ["O", "4g", 0.2986, 0, 0], ["O", "4j", 0, 0.1868, 0.5]], "relaxed_in": "r²SCAN", "starting_structure": "a calculated one from the Open Quantum Materials Database"}, "ground_state": {"method": "r²SCAN", "program": "The DFT code, and the DFT code for spin–orbit coupling, in r²SCAN's locally collinear form", "energy_above_hull_meV_per_atom": 99}, "notes_on_the_results": {"notes": ["By their coarse meshes of k-points, the list's energies can be several meV off.", "The magnetic order is undecided, since the lowest states are too close to rank with confidence. One of them has a net moment of 0.8 μB per formula unit, and the values are for another. Spins are parallel out to 3.03 Å, and opposed in half of the Ir–Ir pairs at 4.47 Å and in half at 5.40 Å. The spins form alternating (110) layers, 4.5 Å apart.", "This is the lowest state found from eight collinear starts. The list's distances and energies, per Ir, are from rougher runs with fewer k-points, on the structure relaxed from parallel spins. With the two compared states relaxed and with the full k-points, this state lies 3.7 meV per Ir below parallel spins. The list leaves out further states, from +11.6 up.", "The run with the coupling was started afresh, and also from larger moments. The starts ended within 0.1 meV per atom of each other, and the first is given.", "With spin–orbit coupling, Ir's spin density can point many ways within each atom, and r²SCAN has no unique form for that. The run with it takes the locally collinear form, which follows the spin's direction at each point. The gap and Ir's spin can depend strongly on that choice, and on the code. The projected form, which is the DFT code's default and takes only the spin along one axis, tends to give narrower gaps, and the multicollinear form wider ones. None is known to be the most accurate.", "The integral of the spin density's size, whatever its direction, is 0.70 μB per formula unit with the coupling and 0.84 without it."]}}